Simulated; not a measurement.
{"formula": "HfS2", "space_group": "P-3m1", "property": "point defect", "of": {"defect": "Dy on Hf's site"}, "method": {"name": "HSE06 supercell at one k-point, with the atoms relaxed from where r²SCAN+rVV10 left them after a search in PBEsol, and corrected for its size, with r²SCAN+rVV10's changes of energy in a larger supercell of 108 atoms, with the 4f electrons of Dy held in the core, as many as Dy³⁺ has", "program": "VASP 6.6.1, with our DFT code for the band gap and the permittivities, and pydefect 0.10.1 for the correction", "known_error": "This sort of defect wasn't checked systematically, but donors' levels deeper than 0.1 eV were 0.3 eV from measured ones on average, and anion vacancies' 0.5 eV; any level at which the 4f shell of Dy gains or loses an electron is missing, and so is any charge that needs one; those tests had no larger supercell and no relaxation in the hybrid."}, "notes": ["Charges from +1 to −1 were calculated, in a supercell of 54 atoms whose images lie 10.9 Å apart. There, at one mean-value k-point, away from Γ, VASP relaxed ten defect structures with PBEsol, and then, with r²SCAN+rVV10, the best at each charge that the defect held. A relaxation stops, often at its first step in the second functional, once it is predicted to gain under 4 meV more in the first or 8 meV in the second, and that gain is counted. One that runs out of steps may have up to 50 meV left. The size correction (after Kumagai and Oba) uses a static permittivity of 5 to 36 by axis.", "The 4f electrons of Dy are held in the core, so any band edge, level or trapping that they would bring is left out.", "Only the nearest neighbours are listed, so longer bonds may be left out.", "A shallow level's depth isn't the hybrid's own, since the model takes its mass and permittivity from the study in r²SCAN.", "The remaining notes are on the crystal's structure and ground state.", "The gap in r²SCAN+rVV10 is typically 20 to 30% too narrow, by our tests."], "caution": "Some of these results are doubtful; see the notes after them.", "values": {"host_band_gap_eV": 1.88, "stable_charges": [0, -1], "transition_levels": [{"charges": "0/-1", "above_valence_band_eV": 0.03, "below_conduction_band_eV": 1.85, "kind": "shallow acceptor"}]}, "structure": {"cell": {"a": 3.63, "c": 5.88}, "sites": [["Hf", "1a", 0, 0, 0], ["S", "2d", "1/3", "2/3", 0.2445]], "relaxed_in": "r²SCAN+rVV10", "starting_structure": "a calculated one from the Materials Project"}, "ground_state": {"method": "r²SCAN+rVV10", "program": "our DFT code", "energy_above_hull_meV_per_atom": 0, "magnetic_order": "none"}, "notes_on_the_results": {"notes": ["VASP then relaxed the perfect cell and three of the defect's structures in HSE06, on the same lattice but without dispersion forces. The perfect cell's atoms moved by up to 0.01 Å, which gained 0.01 eV, and the defect's structures were given the same moves beforehand. The valence-band top is the perfect cell's highest level, moved by r²SCAN's step from its k-point to the true top. The gap of 1.88 eV is HSE06's by our DFT code on r²SCAN's structure, plus the 0.02 eV by which relaxing widened it at the cell's k-point. These values leave out spin–orbit coupling, which hardly changes the ground state's gap.", "With r²SCAN+rVV10, VASP also relaxed the states that are stable or nearly so in a larger supercell, of 108 atoms whose images lie 13.9 Å apart, and corrected them likewise. That changed their energies by −0.12 eV at −1. HSE06 wasn't run in that cell, and its energies at those charges are given the same changes.", "As the Fermi level rises through the gap, the defect's charge goes from 0 to −1. (0/−1) is shallow: no deeper state of its hole was found, and a hydrogen-like model with a calculated band mass of 0.79 free-electron masses binds it by roughly 0.03 eV. No positive state was found to be stable in the gap (though the crossing (+1/−1) lies only 0.19 eV inside the valence band).", "Counting from the valence-band top, the study from r²SCAN+rVV10's energies, in HSE06's gap of 1.86 eV on r²SCAN's structure, has (0/−1) shallow, about 0.03 eV from the valence-band top by a hydrogen-like model.", "At a charge of −1, it has 6 S at 2.66 Å, where Hf had 6 S at 2.54 Å.", "At a charge of +1 it can rearrange, but the best such structure that was found misses being stable by 0.40 eV where it comes nearest: it has 6 S at 2.58 to 2.81 Å, where Hf had 6 S at 2.54 Å, and lies 0.7 Å off the site, and 2 S atoms have moved 0.7 to 0.8 Å off their sites.", "In HSE06 some of the charge is in a band at a charge of 0, so that state is left out.", "The defect's own relaxation in HSE06 gained 0.01 eV at +1 and 0.00 eV at −1.", "These further numbers aren't settled. A state at a charge of 0 isn't counted, since some of the charge is in a band. If it is counted, then by HSE06's own states, at +1, 0 and −1, (0/−1) lies 0.08 eV inside the valence band. The energy of so spread a hole depends on the cell. At its one k-point, the perfect crystal's highest filled level lies 0.20 eV below the valence-band top, and the hole gains up to 0.11 eV by exchange with itself.", "The remaining notes are on the crystal's structure and ground state.", "Only estimates put some other structures of this formula higher, so one may still be lower. They rest on stored DFT results in our DFT code's r²SCAN, shifted by a fit to the scale of our DFT code's r²SCAN+rVV10. Only the shift depends on structures that a learned potential relaxed."]}, "run_times": {"this_property": ["Our DFT code, r²SCAN single point, 2 runs (3 atoms): 3 s (196 k-points) and 5 s (700 k-points) on 4 vCPUs (AMD EPYC).", "Our DFT code, r²SCAN single point with band energies, 3 runs (3 atoms): from 4 s (320 k-points, bands at 4 k-points) to 6 s (196 k-points, bands at 119 k-points) on 4 vCPUs (AMD EPYC), summing to 15 s.", "Our DFT code, HSE06 single point with band energies (3 atoms, 288 k-points, bands at 4 k-points): 27 s on 16 vCPUs (AMD EPYC).", "Our DFT code, r²SCAN DFPT Γ-point phonons, permittivity and Born charges with their ground state (3 atoms, 288 k-points, 288-point k-mesh for the density and further k-points of its own for the field's response): 22 s on 4 vCPUs (AMD EPYC).", "pydefect, finite-size charge corrections, 13 runs: 2 to 3 s each on 4 vCPUs, summing to 35 s.", "Its runs, timed or not, include those on the perfect crystal, and the semilocal search for the defect's structures."]}}